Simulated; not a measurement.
{"reaction": "GeH3(nPr) → GeH2 + C3H8", "what": "Reductive elimination of H–nPr from propylgermane, in the gas", "ligands": {"nPr": "propyl"}, "about": "Each species is calculated as one uncharged molecule in vacuum, in its lowest form found, whatever its form in a real solid, liquid or vapour. Molecules are chosen to fill series, and some have never been made.", "series": ["Reductive elimination of H–nPr from MH3(nPr), in the gas", "Reductive elimination of H–X from GeH3X, in the gas"], "method": {"program": "The DFT code, in Gaussian basis sets, with all electrons and scalar relativity (X2C).", "structures": "Shapes, conformers and spins were searched with the learned potential OrbMol-v2. The lowest few of each spin were then relaxed in PBE0-D3(BJ), which also gave the harmonic vibrations. That used x2c-TZVPPall on C and H, and the energies' basis on other atoms.", "energies": "Single points on those structures, each with a search for lower electronic states, in x2c-TZVPPall (quadruple zeta from K on) with added diffuse functions, and with no counterpoise correction. Open shells are unrestricted, and so is a singlet where that lowers it. Each species has the spin that is lowest in ωB97M-V, which is the main method. ωB97M(2) is a double hybrid.", "CCSD(T)": "On restricted Hartree–Fock orbitals, in x2c-TZVPPall, plus MP2's change on going to x2c-QZVPPall with added diffuse functions. Hf to Hg instead have cc-pwCVTZ-PP and cc-pwCVQZ-PP, with core potentials. The valence is correlated, with any shells just under it, and the rest is frozen. It isn't extrapolated to a complete basis.", "thermal_terms": "An ideal gas at 1 bar, of rigid rotors with PBE0-D3(BJ)'s unscaled harmonic vibrations. The entropy of modes under about 100 cm⁻¹ is damped by Grimme's formula. Only one conformer counts, so entropies and free energies of floppy molecules are rough. All the methods share these terms, and the spin–orbit shift.", "charges_and_bond_orders": "Intrinsic charges and spin populations come from the DFT code's own form of intrinsic atomic orbitals, and bond orders are Wiberg–Mayer indices in similar orbitals.", "spin_orbit_coupling": "Only degenerate radicals' first-order lowering is counted, from their PBE0 orbitals, or for a free atom from the DFT code's built-in PBE atom."}, "check_against_measurements": "This reaction counts as unchecked, as the check had too few cases like it. On 16 measured enthalpies of reductive elimination (of H2, CH4, SiH4 or a halogen, mostly from groups 13 and 14), ωB97M-V is off by a mean of 11 kJ/mol (3.7%), and passes the marks that were set beforehand.", "check_of_the_search": "Of 139 random reactions that were searched again, with 2.5 times the effort and other random starts, 0 of 263 species and 2 of 32 saddles came out over 4 kJ/mol lower. The largest fall in a barrier was 41 kJ/mol (13%). The reaction enthalpies moved by a mean of 0.1 kJ/mol (0.04%). That leaves out 1 whose repeat hadn't ended.", "products_less_reactants": {"enthalpy_at_298_K_kJ_per_mol": {"ωB97M-V": 125.6, "PBE0-D3(BJ)": 140.1, "r²SCAN-D4": 145.8, "ωB97M(2)": 137.0, "CCSD(T)": 133.5}, "agreement": "The 5 values agree on its sign. They span 20 kJ/mol, or 16% of ωB97M-V's.", "its_parts_kJ_per_mol": {"ωB97M-V electronic energy": 128.7, "spin–orbit shift": 0.0, "PBE0-D3(BJ) zero-point energy": -6.9, "heating to 298 K": 3.8}, "PBE0-D3(BJ)_entropy_at_298_K_J_per_mol_K": 148, "ωB97M-V_Gibbs_energy_at_1_bar_kJ_per_mol": {"298 K": 81, "500 K": 51, "700 K": 21}, "D3(BJ)_dispersion's_part_of_PBE0's_value_kJ_per_mol": 7.5}, "barrier": {"path": "One step, in the reactant's spin, in which a hydrogen moves from the centre to the ligand, which leaves. No other mechanism was searched, and one may be faster.", "search": "It's the lowest found in 24 tries with the learned potential OrbMol-v2, refined in PBE0-D3(BJ). Only the potential's own saddle, which lies close by, was followed downhill to both sides.", "check_against_measurements": "A check on 9 measured activation energies (of β-hydride elimination from alkyls of B, Al and Ga, and of the decay of SiH4, Si2H6 and GeH4) missed its marks, as only 5 gave a saddle in PBE0. With ωB97M-V added for such saddles, 9 of the same cases give one, and ωB97M-V is off by a mean of 10 kJ/mol (6.3%), and most on Si2H6, whose saddle lies under its products. Its changes between like molecules are 83% off, and too few are clear for a verdict.", "from_the_separate_reactants_to_the_saddle_without_tunnelling": {"enthalpy_at_298_K_kJ_per_mol": {"ωB97M-V": 249.7, "PBE0-D3(BJ)": 236.9, "r²SCAN-D4": 225.9, "ωB97M(2)": 253.2, "CCSD(T)": 240.0}, "agreement": "The 5 values agree on its sign. They span 27 kJ/mol, or 11% of ωB97M-V's.", "its_parts_kJ_per_mol": {"ωB97M-V electronic energy": 256.1, "spin–orbit shift": 0.0, "PBE0-D3(BJ) zero-point energy": -6.8, "heating to 298 K": 0.4}, "PBE0-D3(BJ)_entropy_at_298_K_J_per_mol_K": 10, "ωB97M-V_Gibbs_energy_at_1_bar_kJ_per_mol": {"298 K": 247, "500 K": 245, "700 K": 244}, "D3(BJ)_dispersion's_part_of_PBE0's_value_kJ_per_mol": -0.3}, "saddle_in_PBE0-D3(BJ)": {"imaginary_wavenumber_cm⁻¹": 1155, "breaking": [{"bond": "Ge–H", "length_Å": 1.532, "order": 0.76}, {"bond": "Ge–C", "length_Å": 2.33, "order": 0.78}], "forming": [{"bond": "C–H", "length_Å": 1.669, "order": 0.2}], "moving_hydrogen's_intrinsic_charge_e": 0.07, "centre's_intrinsic_charge_e": 0.12, "atoms_Å": "Ge 0.000 0.000 0.000; H -0.085 0.616 -1.401; H -0.916 0.783 0.946; H 1.446 -0.084 0.499; C 2.853 2.874 2.290; C 1.955 1.683 1.984; C 1.640 1.574 0.512; H 3.072 2.939 3.358; H 3.804 2.796 1.757; H 2.380 3.810 1.987; H 2.436 0.765 2.338; H 1.024 1.771 2.550; H 1.081 2.427 0.135; H 2.522 1.425 -0.110"}}, "rates": {"method": "Transition-state theory for this one path, with no tunnelling or recrossing. It's capped where the step or its reverse would outrun the collisions of hard spheres 5 Å across. It's the forward rate alone, in the high-pressure limit, so a small molecule at a reactor's pressure can be far slower, and a surface far faster. The rates aren't checked against measurements, and an error of 10 kJ/mol changes one 8-fold at 300 °C. The methods share their entropies, whose error can be tenfold too, and isn't in the spread.", "200 °C": {"log10_of_the_rate_per_s": {"ωB97M-V": -14.1, "PBE0-D3(BJ)": -12.7, "r²SCAN-D4": -11.5, "ωB97M(2)": -14.5, "CCSD(T)": -13.0}, "spread_across_methods_in_powers_of_ten": 3.0, "in_ωB97M-V": {"set_by": "the saddle", "ΔH_kJ_per_mol": 249, "log10_of_the_prefactor_of_exp(−ΔH/RT)_per_s": 13.4}}, "300 °C": {"log10_of_the_rate_per_s": {"ωB97M-V": -9.2, "PBE0-D3(BJ)": -8.1, "r²SCAN-D4": -7.1, "ωB97M(2)": -9.6, "CCSD(T)": -8.3}, "spread_across_methods_in_powers_of_ten": 2.5, "in_ωB97M-V": {"set_by": "the saddle", "ΔH_kJ_per_mol": 249, "log10_of_the_prefactor_of_exp(−ΔH/RT)_per_s": 13.5}}, "400 °C": {"log10_of_the_rate_per_s": {"ωB97M-V": -5.8, "PBE0-D3(BJ)": -4.8, "r²SCAN-D4": -4.0, "ωB97M(2)": -6.1, "CCSD(T)": -5.1}, "spread_across_methods_in_powers_of_ten": 2.1, "in_ωB97M-V": {"set_by": "the saddle", "ΔH_kJ_per_mol": 249, "log10_of_the_prefactor_of_exp(−ΔH/RT)_per_s": 13.5}}}, "species": [{"species": "GeH3(nPr)", "name": "propylgermane", "formula": "C3H10Ge", "spin": "singlet", "starts_relaxed": {"by the learned potential": 24, "by DFT, until clearly higher": 3}, "in_PBE0-D3(BJ)": {"bonds_to_the_centre": [{"ligand": "H", "count": 3, "distances_Å": {"Ge–H": 1.53}, "bond_order": 0.97, "relaxed_force_constant_N_per_m": 265, "ligand's_intrinsic_charge_e": -0.09}, {"ligand": "nPr", "count": 1, "distances_Å": {"Ge–C": 1.952}, "bond_order": 0.94, "relaxed_force_constant_N_per_m": 255, "ligand's_intrinsic_charge_e": -0.2}], "angles_degrees": {"C–Ge–H": [110, 111], "H–Ge–H": [108, 109]}, "centre's_charge_e": {"intrinsic": 0.49, "Bader": 1.42}, "dipole_moment_D": 0.86, "highest_filled_level_eV": -8.25, "orbital_gap_eV": 8.05, "zero_point_energy_kJ_per_mol": 306.9, "entropy_at_298_K_J_per_mol_K": 341, "strongest_harmonic_infrared_bands_[cm⁻¹,km/mol]": [[836, 169], [893, 50], [2135, 379], [3038, 38], [3116, 81]], "atoms_Å": "Ge 0.000 0.000 0.000; H -1.262 -0.861 0.097; H 0.744 -0.069 1.337; H 0.910 -0.585 -1.085; C 0.416 4.195 -0.853; C 0.777 2.756 -0.520; C -0.445 1.853 -0.424; H -0.107 4.256 -1.810; H -0.241 4.619 -0.090; H 1.305 4.827 -0.917; H 1.330 2.728 0.424; H 1.462 2.367 -1.281; H -1.131 2.218 0.346; H -1.000 1.857 -1.366"}}, {"species": "GeH2", "name": "germylene", "formula": "H2Ge", "spin": "singlet", "spins_tried": ["singlet", "triplet"], "starts_relaxed": {"by the learned potential": 18, "by DFT, until clearly higher": 6}, "in_PBE0-D3(BJ)": {"bonds_to_the_centre": [{"ligand": "H", "count": 2, "distances_Å": {"Ge–H": 1.589}, "bond_order": 0.99, "relaxed_force_constant_N_per_m": 214, "ligand's_intrinsic_charge_e": -0.1}], "angles_degrees": {"H–Ge–H": [91]}, "centre's_charge_e": {"intrinsic": 0.2, "Bader": 0.81}, "dipole_moment_D": 0.24, "highest_filled_level_eV": -6.96, "orbital_gap_eV": 3.93, "zero_point_energy_kJ_per_mol": 28.4, "entropy_at_298_K_J_per_mol_K": 220, "strongest_harmonic_infrared_bands_[cm⁻¹,km/mol]": [[932, 56], [1906, 318], [1917, 357]], "atoms_Å": "Ge 0.000 0.000 0.000; H 1.074 0.072 -1.170; H 0.936 -0.985 0.825"}}, {"species": "C3H8", "name": "propane", "formula": "C3H8", "smiles": "CCC", "spin": "singlet"}], "run_times": ["search over shapes, conformers and spins, with the learned potential OrbMol-v2, 3 runs (3 to 14 atoms): 16 to 65 s each on 4 vCPUs (AMD EPYC).", "PBE0-D3(BJ) relaxations and vibrations, in the DFT code, 3 runs (3 to 14 atoms): 12 to 207 s each on 4 vCPUs (AMD EPYC).", "single points in four functionals, with PBE0's charges and bond orders, in the DFT code, 4 runs (3 to 14 atoms): 13 to 110 s each on 4 vCPUs (AMD EPYC).", "CCSD(T) in a triple-zeta basis, and MP2 in a quadruple-zeta one, in the DFT code, 2 runs (14 atoms): 47 to 52 s each on 16 vCPUs (AMD EPYC).", "CCSD(T) in a triple-zeta basis, and MP2 in a quadruple-zeta one, in the DFT code (3 atoms): 5 s on 4 vCPUs (AMD EPYC).", "CCSD(T) in a triple-zeta basis, and MP2 in a quadruple-zeta one, in the DFT code (11 atoms): 12 s on 8 vCPUs (AMD EPYC).", "search for the saddle point, with the learned potential OrbMol-v2 (14 atoms): 161 s on 4 vCPUs (AMD EPYC).", "PBE0-D3(BJ) saddle search and vibrations, in the DFT code (14 atoms): 107 s on 4 vCPUs (AMD EPYC)."]}